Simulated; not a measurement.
{"formula": "Ag2HgGeSe2S2", "space_group": "Fmm2", "property": "surface energy and band edges", "of": {"face": "(1 1 1)", "terminations": ["half a plane of Hg, with S at 0.80 Å beneath it as cut", "half a plane of Hg, with Se at 0.81 Å beneath it as cut"]}, "method": {"name": "r²SCAN+rVV10 on a slab", "program": "dft"}, "notes": ["The cut leaves half of one plane on each side, and a face that ends in a whole plane can have very different values.", "The cut breaks 2.6 Ag–S (2.50 Å), 2.6 Ag–Se (2.64 Å), 2.6 Hg–S (2.63 Å) and 2.6 Hg–Se (2.65 Å) bonds per nm², for the two new faces together.", "The slab's two sides differ, so its energy and stress are their means, and any pair of numbers is in the order of the terminations.", "The slab is bare and stoichiometric. A learned potential (PET-OMat) chose its cut and starting positions, from which r²SCAN+rVV10 relaxed it, with its middle held.", "The values leave out spin–orbit coupling.", "The remaining notes are on the crystal's structure and ground state.", "r²SCAN+rVV10 puts Cu's and Ag's filled d levels too high, so such a compound's gap is typically 0.6 to 1.1 eV too narrow, and can close."], "caution": "Some of these results are doubtful; see the notes after them.", "structure": {"cell": {"a": 8.003, "b": 8.258, "c": 11.81}, "sites": [["Ag", "8b", 0.25, 0.25, 0], ["Hg", "4a", 0, 0, 0.2383], ["Ge", "4a", 0, 0, 0.7311], ["Se", "8c", 0, 0.2259, 0.855], ["S", "8d", 0.2241, 0, 0.6176]], "relaxed_in": "r²SCAN+rVV10", "starting_structure": "a calculated one from the Open Quantum Materials Database", "slab": {"atoms": 48, "thickness_A": 15.5, "surface_cell": {"a": 7.13, "b": 10.91, "gamma": 104.0}}}, "values": {"mean_surface_energy_J_per_m2": null, "ionisation_energy_eV": null, "electron_affinity_eV": null}, "ground_state": {"method": "r²SCAN+rVV10", "program": "dft", "energy_above_hull_meV_per_atom": 28, "magnetic_order": "none"}, "notes_on_the_results": {"notes": ["More than 3.5 Å below the face, neighbouring atoms move 0.5 Å against each other as the slab relaxes, so it may no longer be a piece of this crystal. So its figures are unreliable, and none is given as a value."], "on_the_method": {"known_error": "None applies, since it gives no value."}}, "run_times": {"this_property": ["The learned potential PET-OMat, first guess at the structure, which DFT may not use (8 atoms): 9 s on 4 vCPUs (AMD EPYC).", "The learned potential PET-OMat, screening and relaxations of candidate slabs, 4 runs (at most 128 atoms): from 59 s (1 face) to 5.9 min (13 faces) on 16 vCPUs (AMD EPYC), summing to 10 min.", "r²SCAN+rVV10 single point, 24 runs: from 16 s (48 atoms, 4 k-points, cell with vacuum) to 6.8 min (96 atoms, 28 k-points, cell with vacuum) on 16 vCPUs, summing to 42 min.", "r²SCAN+rVV10 single point, 3 runs: from 16 s (8 atoms, 150 k-points) to 51 s (16 atoms, 88 k-points) on 4 vCPUs (AMD EPYC), summing to 1.7 min.", "r²SCAN+rVV10 relaxation in a fixed cell, 5 runs (cell with vacuum): from 56 s (32 atoms, 12 k-points, 7 steps) to 3.2 min (80 atoms, 6 k-points, 7 steps) on 16 vCPUs (AMD EPYC), summing to 10 min.", "r²SCAN+rVV10 single point with band energies, 2 runs (cell with vacuum): 2.0 min (48 atoms, 16 k-points, bands at 16 k-points) and 4.0 min (80 atoms, 12 k-points, bands at 14 k-points) on 16 vCPUs (AMD EPYC).", "r²SCAN+rVV10 single point with band energies, 2 runs (8 atoms, bands at 1 k-point): 12 s (5×5×5 k-mesh) and 14 s (75 k-points) on 4 vCPUs (AMD EPYC).", "HSE06 single point with band energies, 2 runs (8 atoms, 75 k-points): 28 s (bands at 1 k-point) and 46 s (bands at 4 k-points) on 16 vCPUs (AMD EPYC).", "HSE06 single point (8 atoms, 75 k-points): 56 s on 16 vCPUs (Intel Xeon).", "HSE06 single point (48 atoms, 4 k-points, cell with vacuum): 23 min on 32 vCPUs (AMD EPYC).", "Together these used 31 vCPU-hours.", "These runs were for 6 cuts of its faces together."]}}